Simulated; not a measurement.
{"formula": "LaPd4Zn6", "space_group": "P-6m2", "property": "Bader charges", "method": {"name": "r²SCAN, with Bader's analysis of the density", "program": "our DFT code", "known_error": "In our tests on over 100 crystals, our DFT code's and VASP's mean charges of an element differed by 0.01 e in the median, and by about 0.3 e at most, in perchlorates, where our DFT code's match a calculation with all the electrons."}, "notes": ["Sites are numbered by element in the order of the structure's list, and are given only where an element's atoms differ by 0.05 e or more.", "A Bader charge is not an oxidation state: in a salt it's usually smaller, and in an alloy it also counts how the atoms share the space.", "Our own script averages the atoms' charges, and gives any maximum of the density on a bond between two like atoms of a non-metal or metalloid to those atoms.", "Electrons between the atoms, as in an electride, count as an atom's unless the density has a maximum there."], "values": {"mean_charges_e": {"La": 1.63, "Pd": -0.8, "Zn": 0.27}, "charges_of_unlike_sites_e": {"Zn1": 0.32, "Zn2": 0.21}, "mean_basin_volumes_Å3": {"La": 22.0, "Pd": 19.9, "Zn": 13.9}}, "structure": {"cell": {"a": 7.227, "c": 4.095}, "sites": [["La", "1a", 0, 0, 0], ["Pd", "1c", "1/3", "2/3", 0], ["Pd", "3k", 0.7986, 0.2014, 0.5], ["Zn", "3j", 0.5373, 0.4627, 0], ["Zn", "3k", 0.2055, 0.7945, 0.5]], "relaxed_in": "r²SCAN", "starting_structure": "a calculated one from the Alexandria database"}, "ground_state": {"method": "r²SCAN", "program": "our DFT code", "energy_above_hull_meV_per_atom": 82, "magnetic_order": "none"}, "run_times": {"this_property": ["Our DFT code, r²SCAN single point with Bader charges (11 atoms, 588 k-points): 44 s on 4 vCPUs (Intel Xeon)."]}}